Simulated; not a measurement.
{"fragment": "CCHCHCC", "formula": "C5H2", "face": "Ru(10-15)", "about": "Part of a network of reactions for the thermal atomic layer deposition of Ru on itself. The slab was cut from the crystal at rev-vdW-DF2's lattice (a = 2.711, c = 4.276 Å), and is 7.2 Å thick, with its lowest 50% of atoms held. It has narrow (0001) terraces, between steps of both close-packed sorts. In rev-vdW-DF2's tests of this slab with Cl, CO and an adatom, a finer k-mesh than the energies' moved an energy of adsorption by up to 0.01 eV (0.6%), a wider cell (where the site was the same) by 0.01 eV (0.6%), and more held layers by 0.13 eV (7.0%), where the percentages are of those energies' mean size.", "method": "Plane-wave PAW DFT. rev-vdW-DF2 made the structures and vibrations, from starts that learned potentials proposed, and r²SCAN+rVV10, optB88-vdW and RPBE are single points on those structures. optB88-vdW is close kin to rev-vdW-DF2, so their agreement shows little, and RPBE has no dispersion, so it binds large fragments too weakly. A star marks what is adsorbed. Each fragment is alone in its cell on a clean face, where a film that grows is crowded and rough. Energies are electronic, with no zero-point energy unless they say so. The slab is Ru80, with its lowest 40 atoms held, in a cell of 1.35 nm² by 25 Å, with a dipole correction. Its k-mesh is 2×2 shifted for structures and 3×3 for energies, which are extrapolated from a Gaussian smearing of 0.2 eV. Each energy had a search for lower electronic states. rev-vdW-DF2's also tested for a magnet, and the other methods have spin only where it found one. Free molecules and solids were relaxed in rev-vdW-DF2 too, in cells and meshes of their own, and each method has one cutoff for them and the slab. Atoms count as bonded within 1.22 times the sum of their covalent radii plus 0.1 Å, and hollows of different stacking aren't told apart. Wavenumbers are with the slab held still, so by the reduced mass the stretch of a bond to one of its atoms is too low, by up to about half where that atom is much the lighter.", "search": "The learned potential PET-MAD relaxed 64 starts, which were made by docking it at random sites. It then tried 32 changes to the lowest. Another learned potential relaxed 96 more starts. DFT relaxed 5 of the proposed structures. Its state came from none of those searches' starts, but from a second search or a saddle's descent.", "known_errors": ["Against 9 binding energies of H, O and small molecules on Ru, Rh and Ir, derived from measurements, the mean absolute error was 0.33 eV (29% of the mean size) in rev-vdW-DF2, 0.49 (43%) in r²SCAN+rVV10, 0.33 (29%) in optB88-vdW and 0.29 (25%) in RPBE. In rev-vdW-DF2, all of them were too strong. RPBE's error is mostly that of NH₃ and two alkanes, which it binds too weakly or not at all. In rev-vdW-DF2, 7 differences between them of over 0.2 eV (0.61 on average) were 25% off, and 100% had the right sign. So rev-vdW-DF2 missed our pass mark (0.2 eV and 25%, with differences under 50% off and 85% right in sign). Trends between faces are barely tested. No measured case had a halogen, a precursor or a large ligand, or was on Mo or a compound.", "A random 75 early fragments were searched again, about three times as hard and from another seed. In rev-vdW-DF2 that found a state over 0.1 eV lower (3% of a mean formation energy) in 6 of them, by at most 0.8 eV. The larger ones among them had had about 50 to 65 starts on PET-MAD, where later ones have 112."], "first_starts_that_became_something_else_on_PET-MAD": {"CHCCHCC*": 1}, "formation_energy_eV": {"reaction": "5 CH4(g) → CCHCHCC* + 9 H2(g)", "rev-vdW-DF2": 4.2, "r²SCAN+rVV10": 4.77, "optB88-vdW": 4.43, "RPBE": 6.09, "range": "1.89 eV, 39% of their mean size (0.57 eV without RPBE)", "signs": "agree"}, "in_rev-vdW-DF2": {"bonded": "C to 3 Ru (×2); C to 2 Ru; C to 1 Ru (×2)", "bonds_to_the_slab_Å": {"C1–Ru(s)": [2.01, 2.01, 2.12], "C2–Ru(s)": [2.15, 2.23], "C3–Ru(s)": [2.14], "C5–Ru(s)": [2.52], "C7–Ru(s)": [2.03, 2.05, 2.07]}, "own_bonds_Å": {"C1–C2": 1.41, "C2–C3": 1.46, "C3–H4": 1.09, "C3–C5": 1.45, "C5–H6": 1.1, "C5–C7": 1.45}, "bader_charge_e": -1.31, "bader_charges_e": {"C1": -0.48, "C2": -0.26, "C3": -0.1, "H4": 0.06, "C5": -0.11, "H6": 0.05, "C7": -0.47}, "work_function_eV": {"clean": 4.87, "with_it": 4.67}, "d_band_centre_of_the_bonded_atoms_when_clean_eV": -1.47, "largest_move_of_a_slab_atom_Å": 0.14, "wavenumbers_cm-1": "210 222 310 357 376 410 436 468 498 587 712 749 817 912 1011 1109 1244 1263 1308 2975 3064", "poses_and_their_eV_above_it_on_the_structures_mesh": [["C to 3 Ru (×2); C to 2 Ru; C to 1 Ru (×2)", 0.0], ["C to 3 Ru (×2); C to 2 Ru; C to 1 Ru (×2)", 0.3], ["C to 4 Ru (×2); C to 2 Ru; C to 1 Ru (×2)", 0.4], ["C to 3 Ru (×2); C to 2 Ru; C to 1 Ru (×2)", 0.46], ["C to 4 Ru; C to 1 Ru; C to 3 Ru", 0.48]], "structure_Å": "C1 0.00 0.00 -0.03; C2 1.15 -0.09 0.78; C3 1.53 -1.24 1.58; H4 2.02 -1.10 2.55; C5 1.18 -2.59 1.18; H6 1.31 -3.39 1.92; C7 0.39 -2.86 -0.01; Ru(s) 0.21 1.32 -1.53; Ru(s) 0.52 -1.45 -1.49; Ru(s) -1.89 -0.32 -0.62; Ru(s) 2.42 1.43 -0.06; Ru(s) 2.86 -1.21 -0.09; Ru(s) 0.82 -4.19 -1.48; Ru(s) -1.58 -3.07 -0.62"}, "run_times": ["a search for a fragment's poses with the learned potential PET-MAD (87 atoms): 247 s on 16 vCPUs (AMD EPYC).", "relaxations with a learned potential, and not DFT (87 atoms): 18 s on one shared H100.", "rev-vdW-DF2 relaxation of a slab, 6 runs (80 to 87 atoms): 45 to 145 s each on 16 vCPUs (AMD EPYC).", "rev-vdW-DF2 single point on a slab, with a search for lower electronic states, 3 runs (80 to 87 atoms): 31 to 407 s each on 16 vCPUs (AMD EPYC).", "r²SCAN+rVV10 single point on a slab, with a search for lower electronic states, 2 runs (80 to 87 atoms): 170 to 215 s each on 16 vCPUs (AMD EPYC).", "optB88-vdW single point on a slab, with a search for lower electronic states, 2 runs (80 to 87 atoms): 45 to 68 s each on 16 vCPUs (AMD EPYC).", "RPBE single point on a slab, with a search for lower electronic states, 2 runs (80 to 87 atoms): 39 to 54 s each on 16 vCPUs (AMD EPYC).", "rev-vdW-DF2 force constants of an adsorbate by finite differences in the DFT code, 2 runs (87 atoms): 361 to 637 s each on 16 vCPUs (AMD EPYC)."]}